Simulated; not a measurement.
{"material": "amorphous Ca₀.₇Al₀.₃O₀.₉₉N₀.₁₁ on GaN", "family": "amorphous insulators on GaN and silicon carbide", "design": {"channel": "GaN", "host": "Ca", "guest": "Al", "share": 0.3, "nitrogen": 0.1}, "what": "one periodic stack of amorphous Ca₀.₇Al₀.₃O₀.₉₉N₀.₁₁ and GaN(0001), with two interfaces", "formula": "Al18Ca42Ga120H18N128O66", "method": "Quenched from the melt with the learned potential PET-MAD, and partly relaxed in r²SCAN with the channel's inner planes held. The barriers use this stack's line-up, HSE06 edges for the channel, and dielectric-dependent PBE0 edges for the vibrating glass. The channel is two mirrored halves, whose backs are capped with hydrogen and face each other across a gap.", "check_against_measurements": {"summary": "Barriers for holes were compared with 18 photoemission values from three groups, mostly of simple oxides on GaN. A change of insulator within one group's values was 0.63 eV off, against 1.03 eV for predicting no change, but among the metal oxides alone it was hardly better than predicting no change. Barriers for electrons failed the same check (1.6 eV off, no better than no change), and oxynitrides, the interface's own dipole and the other properties are unchecked.", "properties": {"barrier for holes": {"bar": "missed, with an error in a change of 0.63 eV, where 0.5 was allowed and predicting no change gives 1.03", "least_change_taken_as_resolved": "0.65 eV"}}, "failed": {"barrier for electrons": "an error in a change of 1.63 eV, against a bar of 0.50 and 1.60 for predicting no change"}}, "known_limit": "Against 12 measured cases on GaN and SiC, ten of this method's conduction edges were within about 0.8 eV, as often high as low. MgO's was about 3 eV too low, and that of an oxide of Al and Ti 1.5 eV too high. So a change in the barrier for electrons between insulators was no better than predicting none.", "caveats": ["By our own rule, a cell is partly crystallised if its cations' strongest Bragg peak is over half a perfect crystal's. Glassy ones have 0.15 to 0.4 of it, and some lie between.", "The hybrid's gaps of these glasses can miss those of real films by about 2 eV either way. Silica's is 9.9 eV against a measured 8.9 (Afanas'ev and Stesmans, 2000), and MgO's barriers on GaN are 2.3 eV for holes and 0.1 for electrons, against a measured 1.2 and 2.8 (Supardan and colleagues, 2019)."], "quench_ps": 13.8, "partly_crystallised": false, "strongest_bragg_peak_of_the_cations": 0.294, "barriers_ev": {"electrons": 0.815, "holes": 0.667}, "r2scan_gap_at_one_k_point_ev": 1.608, "largest_force_left_ev_angstrom": 0.071, "structure_from_learned_potential": {"lattice_angstrom": [[9.567, 5.524, 0.0], [-9.567, 5.524, 0.0], [0.0, 0.0, 50.606]], "sites_fractional": [["Ga", 0.9991, 0.5024, 0.5453], ["Ga", 0.1704, 0.8395, 0.5537], ["Ga", 0.9959, 0.9914, 0.5567], ["Ga", 0.149, 0.3236, 0.5564], ["Ga", 0.3299, 0.6609, 0.5524], ["Ga", 0.3303, 0.1731, 0.556], ["Ga", 0.5111, 0.503, 0.5597], ["Ga", 0.6646, 0.8412, 0.5546], ["Ga", 0.4996, 0.9997, 0.5526], ["Ga", 0.6679, 0.3264, 0.5575], ["Ga", 0.8392, 0.6658, 0.5557], ["Ga", 0.8656, 0.1825, 0.5543], ["N", 0.1671, 0.6703, 0.5404], ["N", 0.3358, 0.008, 0.5414], ["N", 0.1596, 0.1632, 0.5426], ["N", 0.3319, 0.4905, 0.5449], ["N", 0.4946, 0.8299, 0.5406], ["N", 0.5055, 0.3359, 0.5439], ["N", 0.6716, 0.672, 0.5435], ["N", 0.8374, 0.0027, 0.542], ["N", 0.6783, 0.1652, 0.5436], ["N", 0.8278, 0.4951, 0.5416], ["N", 0.0018, 0.8315, 0.5415], ["N", 0.0079, 0.3441, 0.5369], ["Ga", 0.1687, 0.6693, 0.5016], ["Ga", 0.3337, 0.002, 0.5031], ["Ga", 0.1654, 0.1656, 0.504], ["Ga", 0.3334, 0.4967, 0.5046], ["Ga", 0.5002, 0.8333, 0.5025], ["Ga", 0.5006, 0.3341, 0.5047], ["Ga", 0.6666, 0.6669, 0.5044], ["Ga", 0.8342, 0.0, 0.5035], ["Ga", 0.6692, 0.1673, 0.5041], ["Ga", 0.8295, 0.4992, 0.5025], ["Ga", 0.9998, 0.8336, 0.5033], ["Ga", 0.0008, 0.3324, 0.5001], ["N", 0.0, 0.5, 0.4905], ["N", 0.1667, 0.8333, 0.4905], ["N", 0.0, 0.0, 0.4905], ["N", 0.1667, 0.3333, 0.4905], ["N", 0.3333, 0.6667, 0.4905], ["N", 0.3333, 0.1667, 0.4905], ["N", 0.5, 0.5, 0.4905], ["N", 0.6667, 0.8333, 0.4905], ["N", 0.5, 0.0, 0.4905], ["N", 0.6667, 0.3333, 0.4905], ["N", 0.8333, 0.6667, 0.4905], ["N", 0.8333, 0.1667, 0.4905], ["Ga", 0.0, 0.5, 0.4518], ["Ga", 0.1667, 0.8333, 0.4518], ["Ga", 0.0, 0.0, 0.4518], ["Ga", 0.1667, 0.3333, 0.4518], ["Ga", 0.3333, 0.6667, 0.4518], ["Ga", 0.3333, 0.1667, 0.4518], ["Ga", 0.5, 0.5, 0.4518], ["Ga", 0.6667, 0.8333, 0.4518], ["Ga", 0.5, 0.0, 0.4518], ["Ga", 0.6667, 0.3333, 0.4518], ["Ga", 0.8333, 0.6667, 0.4518], ["Ga", 0.8333, 0.1667, 0.4518], ["N", 0.1667, 0.6667, 0.4391], ["N", 0.3333, 1.0, 0.4391], ["N", 0.1667, 0.1667, 0.4391], ["N", 0.3333, 0.5, 0.4391], ["N", 0.5, 0.8333, 0.4391], ["N", 0.5, 0.3333, 0.4391], ["N", 0.6667, 0.6667, 0.4391], ["N", 0.8333, 1.0, 0.4391], ["N", 0.6667, 0.1667, 0.4391], ["N", 0.8333, 0.5, 0.4391], ["N", 0.0, 0.8333, 0.4391], ["N", 1.0, 0.3333, 0.4391], ["Ga", 0.1667, 0.6667, 0.4005], ["Ga", 0.3333, 1.0, 0.4005], ["Ga", 0.1667, 0.1667, 0.4005], ["Ga", 0.3333, 0.5, 0.4005], ["Ga", 0.5, 0.8333, 0.4005], ["Ga", 0.5, 0.3333, 0.4005], ["Ga", 0.6667, 0.6667, 0.4005], ["Ga", 0.8333, 1.0, 0.4005], ["Ga", 0.6667, 0.1667, 0.4005], ["Ga", 0.8333, 0.5, 0.4005], ["Ga", 0.0, 0.8333, 0.4005], ["Ga", 1.0, 0.3333, 0.4005], ["N", 0.0, 0.5, 0.3878], ["N", 0.1667, 0.8333, 0.3878], ["N", 0.0, 0.0, 0.3878], ["N", 0.1667, 0.3333, 0.3878], ["N", 0.3333, 0.6667, 0.3878], ["N", 0.3333, 0.1667, 0.3878], ["N", 0.5, 0.5, 0.3878], ["N", 0.6667, 0.8333, 0.3878], ["N", 0.5, 0.0, 0.3878], ["N", 0.6667, 0.3333, 0.3878], ["N", 0.8333, 0.6667, 0.3878], ["N", 0.8333, 0.1667, 0.3878], ["Ga", 0.0, 0.5, 0.3491], ["Ga", 0.1667, 0.8333, 0.3491], ["Ga", 0.0, 0.0, 0.3491], ["Ga", 0.1667, 0.3333, 0.3491], ["Ga", 0.3333, 0.6667, 0.3491], ["Ga", 0.3333, 0.1667, 0.3491], ["Ga", 0.5, 0.5, 0.3491], ["Ga", 0.6667, 0.8333, 0.3491], ["Ga", 0.5, 0.0, 0.3491], ["Ga", 0.6667, 0.3333, 0.3491], ["Ga", 0.8333, 0.6667, 0.3491], ["Ga", 0.8333, 0.1667, 0.3491], ["N", 0.1667, 0.6667, 0.3365], ["N", 0.3333, 1.0, 0.3365], ["N", 0.1667, 0.1667, 0.3365], ["N", 0.3333, 0.5, 0.3365], ["N", 0.5, 0.8333, 0.3365], ["N", 0.5, 0.3333, 0.3365], ["N", 0.6667, 0.6667, 0.3365], ["N", 0.8333, 1.0, 0.3365], ["N", 0.6667, 0.1667, 0.3365], ["N", 0.8333, 0.5, 0.3365], ["N", 0.0, 0.8333, 0.3365], ["N", 1.0, 0.3333, 0.3365], ["H", 0.3333, 1.0, 0.3163], ["H", 0.1667, 0.1667, 0.3163], ["H", 0.3333, 0.5, 0.3163], ["H", 0.5, 0.8333, 0.3163], ["H", 0.6667, 0.6667, 0.3163], ["H", 0.6667, 0.1667, 0.3163], ["H", 0.8333, 0.5, 0.3163], ["H", 0.0, 0.8333, 0.3163], ["H", 1.0, 0.3333, 0.3163], ["Ga", 0.0008, 0.5018, 0.998], ["Ga", 0.1681, 0.8304, 0.0019], ["Ga", 0.0013, 0.9985, 0.0003], ["Ga", 0.1672, 0.3343, 0.9984], ["Ga", 0.3374, 0.6697, 0.0007], ["Ga", 0.3286, 0.1601, 0.0016], ["Ga", 0.5013, 0.5019, 0.9993], ["Ga", 0.6708, 0.8314, 0.0003], ["Ga", 0.5012, 0.0031, 0.0014], ["Ga", 0.6679, 0.3368, 0.9977], ["Ga", 0.8355, 0.6654, 0.9988], ["Ga", 0.8369, 0.1708, 0.9992], ["N", 0.1695, 0.6656, 0.013], ["N", 0.3333, 0.9972, 0.014], ["N", 0.1651, 0.1681, 0.0127], ["N", 0.3344, 0.5009, 0.0116], ["N", 0.5034, 0.8347, 0.0131], ["N", 0.497, 0.3322, 0.0116], ["N", 0.6683, 0.6639, 0.013], ["N", 0.8359, 0.0028, 0.012], ["N", 0.6704, 0.1706, 0.012], ["N", 0.8346, 0.4999, 0.012], ["N", 0.0008, 0.8316, 0.0129], ["N", 0.0017, 0.3349, 0.0122], ["Ga", 0.1666, 0.6657, 0.0514], ["Ga", 0.3334, 0.9995, 0.0521], ["Ga", 0.1662, 0.1673, 0.0512], ["Ga", 0.3335, 0.4997, 0.0509], ["Ga", 0.5005, 0.8333, 0.0515], ["Ga", 0.5004, 0.3337, 0.0507], ["Ga", 0.6671, 0.666, 0.0512], ["Ga", 0.8337, 0.0009, 0.051], ["Ga", 0.668, 0.1681, 0.0509], ["Ga", 0.8337, 0.4999, 0.0505], ["Ga", 0.9994, 0.8326, 0.0514], ["Ga", 0.0003, 0.3338, 0.0507], ["N", 0.0, 0.5, 0.064], ["N", 0.1667, 0.8333, 0.064], ["N", 0.0, 0.0, 0.064], ["N", 0.1667, 0.3333, 0.064], ["N", 0.3333, 0.6667, 0.064], ["N", 0.3333, 0.1667, 0.064], ["N", 0.5, 0.5, 0.064], ["N", 0.6667, 0.8333, 0.064], ["N", 0.5, 0.0, 0.064], ["N", 0.6667, 0.3333, 0.064], ["N", 0.8333, 0.6667, 0.064], ["N", 0.8333, 0.1667, 0.064], ["Ga", 0.0, 0.5, 0.1026], ["Ga", 0.1667, 0.8333, 0.1026], ["Ga", 0.0, 0.0, 0.1026], ["Ga", 0.1667, 0.3333, 0.1026], ["Ga", 0.3333, 0.6667, 0.1026], ["Ga", 0.3333, 0.1667, 0.1026], ["Ga", 0.5, 0.5, 0.1026], ["Ga", 0.6667, 0.8333, 0.1026], ["Ga", 0.5, 0.0, 0.1026], ["Ga", 0.6667, 0.3333, 0.1026], ["Ga", 0.8333, 0.6667, 0.1026], ["Ga", 0.8333, 0.1667, 0.1026], ["N", 0.1667, 0.6667, 0.1153], ["N", 0.3333, 1.0, 0.1153], ["N", 0.1667, 0.1667, 0.1153], ["N", 0.3333, 0.5, 0.1153], ["N", 0.5, 0.8333, 0.1153], ["N", 0.5, 0.3333, 0.1153], ["N", 0.6667, 0.6667, 0.1153], ["N", 0.8333, 1.0, 0.1153], ["N", 0.6667, 0.1667, 0.1153], ["N", 0.8333, 0.5, 0.1153], ["N", 0.0, 0.8333, 0.1153], ["N", 1.0, 0.3333, 0.1153], ["Ga", 0.1667, 0.6667, 0.154], ["Ga", 0.3333, 1.0, 0.154], ["Ga", 0.1667, 0.1667, 0.154], ["Ga", 0.3333, 0.5, 0.154], ["Ga", 0.5, 0.8333, 0.154], ["Ga", 0.5, 0.3333, 0.154], ["Ga", 0.6667, 0.6667, 0.154], ["Ga", 0.8333, 1.0, 0.154], ["Ga", 0.6667, 0.1667, 0.154], ["Ga", 0.8333, 0.5, 0.154], ["Ga", 0.0, 0.8333, 0.154], ["Ga", 1.0, 0.3333, 0.154], ["N", 0.0, 0.5, 0.1666], ["N", 0.1667, 0.8333, 0.1666], ["N", 0.0, 0.0, 0.1666], ["N", 0.1667, 0.3333, 0.1666], ["N", 0.3333, 0.6667, 0.1666], ["N", 0.3333, 0.1667, 0.1666], ["N", 0.5, 0.5, 0.1666], ["N", 0.6667, 0.8333, 0.1666], ["N", 0.5, 0.0, 0.1666], ["N", 0.6667, 0.3333, 0.1666], ["N", 0.8333, 0.6667, 0.1666], ["N", 0.8333, 0.1667, 0.1666], ["Ga", 0.0, 0.5, 0.2053], ["Ga", 0.1667, 0.8333, 0.2053], ["Ga", 0.0, 0.0, 0.2053], ["Ga", 0.1667, 0.3333, 0.2053], ["Ga", 0.3333, 0.6667, 0.2053], ["Ga", 0.3333, 0.1667, 0.2053], ["Ga", 0.5, 0.5, 0.2053], ["Ga", 0.6667, 0.8333, 0.2053], ["Ga", 0.5, 0.0, 0.2053], ["Ga", 0.6667, 0.3333, 0.2053], ["Ga", 0.8333, 0.6667, 0.2053], ["Ga", 0.8333, 0.1667, 0.2053], ["N", 0.1667, 0.6667, 0.2179], ["N", 0.3333, 1.0, 0.2179], ["N", 0.1667, 0.1667, 0.2179], ["N", 0.3333, 0.5, 0.2179], ["N", 0.5, 0.8333, 0.2179], ["N", 0.5, 0.3333, 0.2179], ["N", 0.6667, 0.6667, 0.2179], ["N", 0.8333, 1.0, 0.2179], ["N", 0.6667, 0.1667, 0.2179], ["N", 0.8333, 0.5, 0.2179], ["N", 0.0, 0.8333, 0.2179], ["N", 1.0, 0.3333, 0.2179], ["H", 0.3333, 1.0, 0.2381], ["H", 0.1667, 0.1667, 0.2381], ["H", 0.3333, 0.5, 0.2381], ["H", 0.5, 0.8333, 0.2381], ["H", 0.6667, 0.6667, 0.2381], ["H", 0.6667, 0.1667, 0.2381], ["H", 0.8333, 0.5, 0.2381], ["H", 0.0, 0.8333, 0.2381], ["H", 1.0, 0.3333, 0.2381], ["Ca", 0.8098, 0.6767, 0.732], ["Ca", 0.1905, 0.362, 0.8748], ["Al", 0.2849, 0.6762, 0.8824], ["O", 0.0279, 0.3619, 0.9141], ["O", 0.2716, 0.4747, 0.6377], ["O", 0.3566, 0.8095, 0.6346], ["O", 0.9475, 0.7214, 0.7666], ["O", 0.217, 0.982, 0.6992], ["O", 0.6788, 0.4311, 0.7256], ["O", 0.505, 0.9931, 0.9652], ["N", 0.6635, 0.8203, 0.9632], ["N", 0.0007, 0.2572, 0.5864], ["O", 0.0656, 0.4792, 0.6867], ["Al", 0.155, 0.9727, 0.9525], ["Al", 0.7135, 0.4894, 0.6916], ["Al", 0.8577, 0.8554, 0.8429], ["Ca", 0.8496, 0.0001, 0.9414], ["O", 0.4965, 0.1825, 0.9113], ["O", 0.5899, 0.0982, 0.6954], ["O", 0.3004, 0.3887, 0.8306], ["Ca", 0.8312, 0.5631, 0.8439], ["O", 0.4427, 0.1964, 0.6594], ["Ca", 0.1071, 0.473, 0.6111], ["Ca", 0.1092, 0.1759, 0.8103], ["Ca", 0.2825, 0.1298, 0.894], ["O", 0.6923, 0.6661, 0.9158], ["O", 0.2986, 0.0702, 0.8532], ["O", 0.1445, 0.0235, 0.6483], ["Ca", 0.9513, 0.5141, 0.772], ["O", 0.728, 0.6994, 0.8284], ["O", 0.1957, 0.8406, 0.5897], ["O", 0.5057, 0.5168, 0.9615], ["O", 0.1887, 0.0205, 0.8025], ["O", 0.5985, 0.4371, 0.8558], ["Al", 0.5259, 0.8544, 0.954], ["Ca", 0.4592, 0.1485, 0.6138], ["Ca", 0.6293, 0.4299, 0.8975], ["Ca", 0.7626, 0.7737, 0.6077], ["O", 0.1264, 0.535, 0.8677], ["O", 0.8682, 0.6534, 0.591], ["O", 0.4893, 0.1556, 0.8029], ["Ca", 0.5113, 0.6713, 0.7163], ["N", 0.0272, 0.5138, 0.9614], ["O", 0.6464, 0.3289, 0.9622], ["O", 0.8894, 0.9844, 0.8181], ["O", 0.3135, 0.1907, 0.5917], ["Ca", 0.1211, 0.1492, 0.6123], ["O", 0.1632, 0.8201, 0.9638], ["O", 0.2727, 0.2534, 0.6897], ["O", 0.6058, 0.7638, 0.6475], ["Ca", 0.602, 0.8071, 0.891], ["Al", 0.8387, 0.0745, 0.8432], ["Ca", 0.7715, 0.9697, 0.7294], ["O", 0.241, 0.8237, 0.8248], ["N", 0.9931, 0.128, 0.7356], ["O", 0.9763, 0.3854, 0.7379], ["O", 0.87, 0.4398, 0.8125], ["Ca", 0.7723, 0.4882, 0.621], ["O", 0.3931, 0.5986, 0.8832], ["O", 0.6501, 0.8685, 0.59], ["O", 0.1636, 0.3448, 0.9617], ["O", 0.0001, 0.228, 0.8474], ["Ca", 0.9953, 0.8571, 0.6796], ["O", 0.1858, 0.6153, 0.77], ["Ca", 0.5036, 0.5681, 0.846], ["O", 0.5558, 0.541, 0.5953], ["Ca", 0.2472, 0.6331, 0.663], ["O", 0.1462, 0.9438, 0.9187], ["Ca", 0.7121, 0.2081, 0.7994], ["Ca", 0.4113, 0.4068, 0.6584], ["Ca", 0.4374, 0.3628, 0.7269], ["Ca", 0.812, 0.8011, 0.7873], ["O", 0.837, 0.7272, 0.6466], ["O", 0.5867, 0.9328, 0.9225], ["Ca", 0.3268, 0.5002, 0.9319], ["Ca", 0.3893, 0.9583, 0.7174], ["Ca", 0.5391, 0.9096, 0.6633], ["O", 0.0113, 0.5745, 0.6395], ["O", 0.4118, 0.8487, 0.8757], ["N", 0.1899, 0.6717, 0.9139], ["Al", 0.0159, 0.3527, 0.9496], ["O", 0.9773, 0.9526, 0.5927], ["O", 0.7574, 0.1479, 0.7575], ["O", 0.3505, 0.7021, 0.9616], ["O", 0.3005, 0.6621, 0.5885], ["O", 0.3196, 0.9942, 0.7563], ["O", 0.001, 0.8323, 0.8466], ["Al", 0.6078, 0.2018, 0.6669], ["O", 0.8006, 0.9337, 0.8667], ["O", 0.0084, 0.9806, 0.9637], ["Al", 0.3372, 0.8284, 0.6013], ["Ca", 0.3767, 0.9365, 0.9131], ["N", 0.5915, 0.5523, 0.686], ["Al", 0.7037, 0.7193, 0.6683], ["Al", 0.1727, 0.9297, 0.8337], ["O", 0.6747, 0.2999, 0.5936], ["Ca", 0.7112, 0.0936, 0.6035], ["N", 0.7505, 0.3801, 0.6698], ["Al", 0.9458, 0.2333, 0.7566], ["Al", 0.0315, 0.5106, 0.8987], ["Ca", 0.4587, 0.6521, 0.6144], ["Al", 0.6681, 0.665, 0.9507], ["O", 0.4796, 0.9862, 0.5893], ["Ca", 0.1773, 0.5917, 0.7262], ["O", 0.8617, 0.1916, 0.9607], ["O", 0.8777, 0.5214, 0.8943], ["O", 0.2987, 0.117, 0.966], ["Ca", 0.1582, 0.0649, 0.7395], ["O", 0.0338, 0.302, 0.787], ["Ca", 0.0418, 0.8083, 0.6191], ["Ca", 0.4305, 0.273, 0.8312], ["O", 0.3113, 0.4849, 0.728], ["Ca", 0.1114, 0.309, 0.7053], ["Ca", 0.9378, 0.7041, 0.9236], ["Ca", 0.187, 0.8098, 0.7827], ["Al", 0.3497, 0.1219, 0.7812], ["Ca", 0.4557, 0.9812, 0.8397], ["O", 0.6224, 0.1086, 0.6404], ["O", 0.6914, 0.0799, 0.8341], ["Ca", 0.2639, 0.4393, 0.7719], ["Al", 0.2695, 0.1081, 0.6738], ["O", 0.3833, 0.7653, 0.6996], ["N", 0.3232, 0.2585, 0.7662], ["Ca", 0.4483, 0.2985, 0.9453], ["O", 0.6802, 0.7595, 0.7499], ["O", 0.819, 0.6675, 0.9627], ["O", 0.791, 0.8414, 0.6947], ["Ca", 0.6608, 0.1739, 0.939], ["Ca", 0.7539, 0.2767, 0.722], ["Ca", 0.0596, 0.4329, 0.8258], ["Al", 0.9401, 0.51, 0.6718], ["O", 0.3354, 0.3374, 0.9073], ["O", 0.9055, 0.6242, 0.6939], ["Al", 0.1784, 0.6735, 0.9502]]}, "structure_after_r2scan": {"lattice_angstrom": [[9.567, 5.524, 0.0], [-9.567, 5.524, 0.0], [0.0, 0.0, 50.606]], "sites_fractional": [["Ga", 0.9984, 0.5022, 0.5457], ["Ga", 0.1692, 0.8389, 0.5539], ["Ga", 0.9945, 0.991, 0.5567], ["Ga", 0.1481, 0.3243, 0.5563], ["Ga", 0.3291, 0.6613, 0.5527], ["Ga", 0.3288, 0.1727, 0.5561], ["Ga", 0.51, 0.5035, 0.5597], ["Ga", 0.6634, 0.8415, 0.5547], ["Ga", 0.4976, 0.9991, 0.553], ["Ga", 0.6666, 0.3264, 0.5577], ["Ga", 0.8378, 0.6658, 0.5559], ["Ga", 0.8645, 0.1822, 0.5546], ["N", 0.1665, 0.6702, 0.5405], ["N", 0.3345, 0.0077, 0.5415], ["N", 0.1584, 0.1633, 0.5427], ["N", 0.3314, 0.4915, 0.5449], ["N", 0.4934, 0.8302, 0.5407], ["N", 0.5042, 0.3358, 0.5439], ["N", 0.6707, 0.6725, 0.5436], ["N", 0.8365, 0.0029, 0.5421], ["N", 0.6767, 0.1646, 0.5439], ["N", 0.8271, 0.4952, 0.5419], ["N", 0.0009, 0.8312, 0.5417], ["N", 0.0064, 0.3436, 0.537], ["Ga", 0.1686, 0.6693, 0.5018], ["Ga", 0.3335, 0.002, 0.5032], ["Ga", 0.1651, 0.1656, 0.504], ["Ga", 0.3332, 0.4969, 0.5047], ["Ga", 0.5, 0.8333, 0.5027], ["Ga", 0.5004, 0.3341, 0.5047], ["Ga", 0.6666, 0.6672, 0.5045], ["Ga", 0.8342, 0.0001, 0.5036], ["Ga", 0.6691, 0.1671, 0.5042], ["Ga", 0.8294, 0.4993, 0.5027], ["Ga", 0.9998, 0.8336, 0.5034], ["Ga", 0.0008, 0.3325, 0.5002], ["N", 0.0, 0.5, 0.4905], ["N", 0.1667, 0.8333, 0.4905], ["N", 0.0, 0.0, 0.4905], ["N", 0.1667, 0.3333, 0.4905], ["N", 0.3333, 0.6667, 0.4905], ["N", 0.3333, 0.1667, 0.4905], ["N", 0.5, 0.5, 0.4905], ["N", 0.6667, 0.8333, 0.4905], ["N", 0.5, 0.0, 0.4905], ["N", 0.6667, 0.3333, 0.4905], ["N", 0.8333, 0.6667, 0.4905], ["N", 0.8333, 0.1667, 0.4905], ["Ga", 0.0, 0.5, 0.4518], ["Ga", 0.1667, 0.8333, 0.4518], ["Ga", 0.0, 0.0, 0.4518], ["Ga", 0.1667, 0.3333, 0.4518], ["Ga", 0.3333, 0.6667, 0.4518], ["Ga", 0.3333, 0.1667, 0.4518], ["Ga", 0.5, 0.5, 0.4518], ["Ga", 0.6667, 0.8333, 0.4518], ["Ga", 0.5, 0.0, 0.4518], ["Ga", 0.6667, 0.3333, 0.4518], ["Ga", 0.8333, 0.6667, 0.4518], ["Ga", 0.8333, 0.1667, 0.4518], ["N", 0.1667, 0.6667, 0.4391], ["N", 0.3333, 1.0, 0.4391], ["N", 0.1667, 0.1667, 0.4391], ["N", 0.3333, 0.5, 0.4391], ["N", 0.5, 0.8333, 0.4391], ["N", 0.5, 0.3333, 0.4391], ["N", 0.6667, 0.6667, 0.4391], ["N", 0.8333, 1.0, 0.4391], ["N", 0.6667, 0.1667, 0.4391], ["N", 0.8333, 0.5, 0.4391], ["N", 0.0, 0.8333, 0.4391], ["N", 1.0, 0.3333, 0.4391], ["Ga", 0.1667, 0.6667, 0.4005], ["Ga", 0.3333, 1.0, 0.4005], ["Ga", 0.1667, 0.1667, 0.4005], ["Ga", 0.3333, 0.5, 0.4005], ["Ga", 0.5, 0.8333, 0.4005], ["Ga", 0.5, 0.3333, 0.4005], ["Ga", 0.6667, 0.6667, 0.4005], ["Ga", 0.8333, 1.0, 0.4005], ["Ga", 0.6667, 0.1667, 0.4005], ["Ga", 0.8333, 0.5, 0.4005], ["Ga", 0.0, 0.8333, 0.4005], ["Ga", 1.0, 0.3333, 0.4005], ["N", 0.0, 0.5, 0.3878], ["N", 0.1667, 0.8333, 0.3878], ["N", 0.0, 0.0, 0.3878], ["N", 0.1667, 0.3333, 0.3878], ["N", 0.3333, 0.6667, 0.3878], ["N", 0.3333, 0.1667, 0.3878], ["N", 0.5, 0.5, 0.3878], ["N", 0.6667, 0.8333, 0.3878], ["N", 0.5, 0.0, 0.3878], ["N", 0.6667, 0.3333, 0.3878], ["N", 0.8333, 0.6667, 0.3878], ["N", 0.8333, 0.1667, 0.3878], ["Ga", 0.0, 0.5, 0.3491], ["Ga", 0.1667, 0.8333, 0.3491], ["Ga", 0.0, 0.0, 0.3491], ["Ga", 0.1667, 0.3333, 0.3491], ["Ga", 0.3333, 0.6667, 0.3491], ["Ga", 0.3333, 0.1667, 0.3491], ["Ga", 0.5, 0.5, 0.3491], ["Ga", 0.6667, 0.8333, 0.3491], ["Ga", 0.5, 0.0, 0.3491], ["Ga", 0.6667, 0.3333, 0.3491], ["Ga", 0.8333, 0.6667, 0.3491], ["Ga", 0.8333, 0.1667, 0.3491], ["N", 0.1667, 0.6667, 0.3365], ["N", 0.3333, 1.0, 0.3365], ["N", 0.1667, 0.1667, 0.3365], ["N", 0.3333, 0.5, 0.3365], ["N", 0.5, 0.8333, 0.3365], ["N", 0.5, 0.3333, 0.3365], ["N", 0.6667, 0.6667, 0.3365], ["N", 0.8333, 1.0, 0.3365], ["N", 0.6667, 0.1667, 0.3365], ["N", 0.8333, 0.5, 0.3365], ["N", 0.0, 0.8333, 0.3365], ["N", 1.0, 0.3333, 0.3365], ["H", 0.3333, 1.0, 0.3163], ["H", 0.1667, 0.1667, 0.3163], ["H", 0.3333, 0.5, 0.3163], ["H", 0.5, 0.8333, 0.3163], ["H", 0.6667, 0.6667, 0.3163], ["H", 0.6667, 0.1667, 0.3163], ["H", 0.8333, 0.5, 0.3163], ["H", 0.0, 0.8333, 0.3163], ["H", 1.0, 0.3333, 0.3163], ["Ga", 0.0001, 0.5025, 0.9977], ["Ga", 0.1671, 0.8298, 0.0017], ["Ga", 0.001, 0.9981, 0.0004], ["Ga", 0.1646, 0.3331, 0.999], ["Ga", 0.3358, 0.669, 0.0007], ["Ga", 0.3274, 0.1587, 0.0019], ["Ga", 0.4998, 0.5009, 0.9994], ["Ga", 0.6678, 0.8304, 0.9994], ["Ga", 0.501, 0.0015, 0.0021], ["Ga", 0.6662, 0.3357, 0.9972], ["Ga", 0.8342, 0.6655, 0.9989], ["Ga", 0.8346, 0.1702, 0.9993], ["N", 0.1684, 0.6653, 0.013], ["N", 0.3323, 0.9958, 0.0141], ["N", 0.1641, 0.1674, 0.0129], ["N", 0.333, 0.5004, 0.0117], ["N", 0.5023, 0.8326, 0.0133], ["N", 0.4962, 0.3314, 0.0116], ["N", 0.667, 0.6643, 0.0128], ["N", 0.8341, 0.0014, 0.0116], ["N", 0.6694, 0.1709, 0.0122], ["N", 0.8329, 0.4994, 0.0117], ["N", 0.0003, 0.8312, 0.0129], ["N", 0.9996, 0.3349, 0.0123], ["Ga", 0.1664, 0.6658, 0.0514], ["Ga", 0.3331, 0.9992, 0.0521], ["Ga", 0.1659, 0.1672, 0.0513], ["Ga", 0.3333, 0.4998, 0.0508], ["Ga", 0.5005, 0.8329, 0.0515], ["Ga", 0.5005, 0.3337, 0.0506], ["Ga", 0.667, 0.6663, 0.051], ["Ga", 0.8332, 0.0005, 0.0507], ["Ga", 0.668, 0.1685, 0.0509], ["Ga", 0.8333, 0.4998, 0.0503], ["Ga", 0.9994, 0.8325, 0.0513], ["Ga", 0.9999, 0.3339, 0.0507], ["N", 0.0, 0.5, 0.064], ["N", 0.1667, 0.8333, 0.064], ["N", 0.0, 0.0, 0.064], ["N", 0.1667, 0.3333, 0.064], ["N", 0.3333, 0.6667, 0.064], ["N", 0.3333, 0.1667, 0.064], ["N", 0.5, 0.5, 0.064], ["N", 0.6667, 0.8333, 0.064], ["N", 0.5, 0.0, 0.064], ["N", 0.6667, 0.3333, 0.064], ["N", 0.8333, 0.6667, 0.064], ["N", 0.8333, 0.1667, 0.064], ["Ga", 0.0, 0.5, 0.1026], ["Ga", 0.1667, 0.8333, 0.1026], ["Ga", 0.0, 0.0, 0.1026], ["Ga", 0.1667, 0.3333, 0.1026], ["Ga", 0.3333, 0.6667, 0.1026], ["Ga", 0.3333, 0.1667, 0.1026], ["Ga", 0.5, 0.5, 0.1026], ["Ga", 0.6667, 0.8333, 0.1026], ["Ga", 0.5, 0.0, 0.1026], ["Ga", 0.6667, 0.3333, 0.1026], ["Ga", 0.8333, 0.6667, 0.1026], ["Ga", 0.8333, 0.1667, 0.1026], ["N", 0.1667, 0.6667, 0.1153], ["N", 0.3333, 1.0, 0.1153], ["N", 0.1667, 0.1667, 0.1153], ["N", 0.3333, 0.5, 0.1153], ["N", 0.5, 0.8333, 0.1153], ["N", 0.5, 0.3333, 0.1153], ["N", 0.6667, 0.6667, 0.1153], ["N", 0.8333, 1.0, 0.1153], ["N", 0.6667, 0.1667, 0.1153], ["N", 0.8333, 0.5, 0.1153], ["N", 0.0, 0.8333, 0.1153], ["N", 1.0, 0.3333, 0.1153], ["Ga", 0.1667, 0.6667, 0.154], ["Ga", 0.3333, 1.0, 0.154], ["Ga", 0.1667, 0.1667, 0.154], ["Ga", 0.3333, 0.5, 0.154], ["Ga", 0.5, 0.8333, 0.154], ["Ga", 0.5, 0.3333, 0.154], ["Ga", 0.6667, 0.6667, 0.154], ["Ga", 0.8333, 1.0, 0.154], ["Ga", 0.6667, 0.1667, 0.154], ["Ga", 0.8333, 0.5, 0.154], ["Ga", 0.0, 0.8333, 0.154], ["Ga", 1.0, 0.3333, 0.154], ["N", 0.0, 0.5, 0.1666], ["N", 0.1667, 0.8333, 0.1666], ["N", 0.0, 0.0, 0.1666], ["N", 0.1667, 0.3333, 0.1666], ["N", 0.3333, 0.6667, 0.1666], ["N", 0.3333, 0.1667, 0.1666], ["N", 0.5, 0.5, 0.1666], ["N", 0.6667, 0.8333, 0.1666], ["N", 0.5, 0.0, 0.1666], ["N", 0.6667, 0.3333, 0.1666], ["N", 0.8333, 0.6667, 0.1666], ["N", 0.8333, 0.1667, 0.1666], ["Ga", 0.0, 0.5, 0.2053], ["Ga", 0.1667, 0.8333, 0.2053], ["Ga", 0.0, 0.0, 0.2053], ["Ga", 0.1667, 0.3333, 0.2053], ["Ga", 0.3333, 0.6667, 0.2053], ["Ga", 0.3333, 0.1667, 0.2053], ["Ga", 0.5, 0.5, 0.2053], ["Ga", 0.6667, 0.8333, 0.2053], ["Ga", 0.5, 0.0, 0.2053], ["Ga", 0.6667, 0.3333, 0.2053], ["Ga", 0.8333, 0.6667, 0.2053], ["Ga", 0.8333, 0.1667, 0.2053], ["N", 0.1667, 0.6667, 0.2179], ["N", 0.3333, 1.0, 0.2179], ["N", 0.1667, 0.1667, 0.2179], ["N", 0.3333, 0.5, 0.2179], ["N", 0.5, 0.8333, 0.2179], ["N", 0.5, 0.3333, 0.2179], ["N", 0.6667, 0.6667, 0.2179], ["N", 0.8333, 1.0, 0.2179], ["N", 0.6667, 0.1667, 0.2179], ["N", 0.8333, 0.5, 0.2179], ["N", 0.0, 0.8333, 0.2179], ["N", 1.0, 0.3333, 0.2179], ["H", 0.3333, 1.0, 0.2381], ["H", 0.1667, 0.1667, 0.2381], ["H", 0.3333, 0.5, 0.2381], ["H", 0.5, 0.8333, 0.2381], ["H", 0.6667, 0.6667, 0.2381], ["H", 0.6667, 0.1667, 0.2381], ["H", 0.8333, 0.5, 0.2381], ["H", 0.0, 0.8333, 0.2381], ["H", 1.0, 0.3333, 0.2381], ["Ca", 0.8043, 0.6745, 0.7336], ["Ca", 0.165, 0.3355, 0.8786], ["Al", 0.2837, 0.6547, 0.8827], ["O", 0.0188, 0.3554, 0.9148], ["O", 0.2667, 0.4739, 0.639], ["O", 0.3494, 0.8103, 0.6352], ["O", 0.9267, 0.7069, 0.7697], ["O", 0.2115, 0.9734, 0.6988], ["O", 0.6753, 0.43, 0.7261], ["O", 0.5095, 0.9914, 0.9664], ["N", 0.6585, 0.8189, 0.9618], ["N", 1.0, 0.2606, 0.5865], ["O", 0.0573, 0.4776, 0.6868], ["Al", 0.1547, 0.9709, 0.9522], ["Al", 0.7078, 0.4896, 0.6924], ["Al", 0.8526, 0.8439, 0.8458], ["Ca", 0.854, 0.0021, 0.9417], ["O", 0.4894, 0.1797, 0.9111], ["O", 0.5806, 0.0993, 0.6961], ["O", 0.2918, 0.3253, 0.8419], ["Ca", 0.8252, 0.5527, 0.8462], ["O", 0.436, 0.1968, 0.6596], ["Ca", 0.1021, 0.4726, 0.612], ["Ca", 0.1072, 0.1671, 0.8135], ["Ca", 0.2717, 0.1254, 0.8938], ["O", 0.6894, 0.6558, 0.9157], ["O", 0.3085, 0.0177, 0.859], ["O", 0.1373, 0.0264, 0.649], ["Ca", 0.9416, 0.5051, 0.7736], ["O", 0.7151, 0.6846, 0.8336], ["O", 0.1908, 0.8375, 0.5899], ["O", 0.5035, 0.5134, 0.9617], ["O", 0.1988, 0.0214, 0.8086], ["O", 0.6007, 0.4112, 0.8592], ["Al", 0.5167, 0.8507, 0.9527], ["Ca", 0.4565, 0.1494, 0.6142], ["Ca", 0.6453, 0.4189, 0.9006], ["Ca", 0.7599, 0.7768, 0.6082], ["O", 0.1226, 0.519, 0.8686], ["O", 0.8635, 0.655, 0.5914], ["O", 0.4831, 0.1389, 0.8025], ["Ca", 0.5047, 0.6735, 0.7166], ["N", 0.0268, 0.5151, 0.9609], ["O", 0.6427, 0.3249, 0.9615], ["O", 0.8829, 0.9671, 0.8198], ["O", 0.3101, 0.1872, 0.5917], ["Ca", 0.1187, 0.1499, 0.6123], ["O", 0.1595, 0.8177, 0.9637], ["O", 0.2678, 0.245, 0.6928], ["O", 0.6001, 0.7654, 0.6481], ["Ca", 0.5978, 0.7927, 0.8915], ["Al", 0.828, 0.0591, 0.8436], ["Ca", 0.7668, 0.9655, 0.7311], ["O", 0.2134, 0.7878, 0.8241], ["N", 0.9896, 0.1282, 0.7356], ["O", 0.9743, 0.3827, 0.7388], ["O", 0.8566, 0.4281, 0.8138], ["Ca", 0.764, 0.4896, 0.6214], ["O", 0.385, 0.5733, 0.8873], ["O", 0.6477, 0.8694, 0.5901], ["O", 0.1552, 0.3399, 0.9626], ["O", 0.9839, 0.2169, 0.8477], ["Ca", 0.9868, 0.8565, 0.6801], ["O", 0.1759, 0.6174, 0.7691], ["Ca", 0.4899, 0.5255, 0.852], ["O", 0.5527, 0.5409, 0.5954], ["Ca", 0.2401, 0.6339, 0.6636], ["O", 0.1387, 0.9409, 0.9185], ["Ca", 0.7053, 0.1982, 0.8002], ["Ca", 0.4009, 0.4018, 0.6607], ["Ca", 0.4386, 0.3688, 0.7289], ["Ca", 0.785, 0.7775, 0.7906], ["O", 0.8301, 0.727, 0.6472], ["O", 0.5617, 0.9205, 0.9205], ["Ca", 0.3202, 0.4936, 0.9332], ["Ca", 0.3825, 0.9568, 0.7192], ["Ca", 0.5317, 0.9098, 0.6642], ["O", 0.0059, 0.576, 0.6399], ["O", 0.4151, 0.8149, 0.871], ["N", 0.1922, 0.6705, 0.9131], ["Al", 0.0094, 0.3499, 0.9501], ["O", 0.9747, 0.9538, 0.5928], ["O", 0.7533, 0.1454, 0.758], ["O", 0.3462, 0.6994, 0.962], ["O", 0.2989, 0.6615, 0.589], ["O", 0.2983, 0.9898, 0.7572], ["O", 0.9967, 0.8222, 0.8499], ["Al", 0.6012, 0.2025, 0.6674], ["O", 0.8004, 0.9302, 0.8689], ["O", 0.0083, 0.9793, 0.9639], ["Al", 0.3331, 0.8272, 0.6017], ["Ca", 0.3712, 0.9324, 0.9026], ["N", 0.5848, 0.5517, 0.6868], ["Al", 0.6959, 0.7186, 0.6689], ["Al", 0.1689, 0.906, 0.8372], ["O", 0.6716, 0.3003, 0.5939], ["Ca", 0.7054, 0.0936, 0.6038], ["N", 0.7436, 0.3812, 0.6699], ["Al", 0.941, 0.2292, 0.7574], ["Al", 0.031, 0.5078, 0.8996], ["Ca", 0.4539, 0.6477, 0.6153], ["Al", 0.6647, 0.6615, 0.9504], ["O", 0.4752, 0.9854, 0.5897], ["Ca", 0.168, 0.5921, 0.7262], ["O", 0.8554, 0.1889, 0.961], ["O", 0.8806, 0.5212, 0.8945], ["O", 0.2958, 0.1132, 0.9666], ["Ca", 0.1637, 0.0778, 0.7375], ["O", 0.0285, 0.2972, 0.7883], ["Ca", 0.038, 0.8079, 0.6195], ["Ca", 0.4314, 0.2288, 0.8375], ["O", 0.3045, 0.4845, 0.7276], ["Ca", 0.1047, 0.3089, 0.7055], ["Ca", 0.9372, 0.7054, 0.9239], ["Ca", 0.1631, 0.8041, 0.7829], ["Al", 0.3407, 0.1183, 0.783], ["Ca", 0.4427, 0.9331, 0.8347], ["O", 0.618, 0.1092, 0.6411], ["O", 0.6788, 0.0563, 0.8328], ["Ca", 0.2461, 0.433, 0.7703], ["Al", 0.264, 0.1043, 0.6745], ["O", 0.3758, 0.7658, 0.6999], ["N", 0.3169, 0.2576, 0.7678], ["Ca", 0.439, 0.292, 0.945], ["O", 0.6691, 0.7521, 0.7512], ["O", 0.8161, 0.6673, 0.9628], ["O", 0.7814, 0.8402, 0.6954], ["Ca", 0.6464, 0.1606, 0.9388], ["Ca", 0.7511, 0.2754, 0.7222], ["Ca", 0.0397, 0.4199, 0.8279], ["Al", 0.9331, 0.5106, 0.672], ["O", 0.3012, 0.3123, 0.9115], ["O", 0.9, 0.6245, 0.6945], ["Al", 0.1787, 0.6752, 0.9495]]}, "definitions": "The barrier for holes is the channel's valence edge less the insulator's, and that for electrons is the insulator's conduction edge less the channel's. By our own rule, the glass's valence edge passes over one filled level for every 20 anions, which in oxides usually puts it 0.2 to 0.7 eV under the highest, and with nitrogen can put it further. Its conduction edge passes over up to as many empty levels that are spread over fewer than ten atoms.", "run_times": ["r²SCAN and HSE06 on the channel's crystal (4 atoms): 11 s on 16 vCPUs (Intel Xeon).", "melt, quench and vibrations of the glass with PET-MAD, 6 runs (113 atoms): 2,043 to 2,479 s each on 4 vCPUs (AMD EPYC).", "r²SCAN relaxation of the glass in the DFT code, 6 runs (113 atoms): 117 to 490 s each on 16 vCPUs (Intel Xeon).", "levels of the glass in the DFT code, once with HSE06 and twice with dielectric-dependent PBE0, 6 runs (113 atoms): 355 to 992 s each on 16 vCPUs (Intel Xeon).", "melt and quench of the insulator on the channel with PET-MAD, 10 runs (302 atoms): 998 to 2,071 s each on 16 vCPUs (AMD EPYC, Intel Xeon).", "r²SCAN relaxation of the stack in the DFT code, 10 runs (392 atoms): 447 to 1,604 s each on 16 vCPUs (Intel Xeon)."]}